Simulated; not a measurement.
{"formula": "Ba2MnGaS5", "space_group": "Cmc2_1", "property": "magnetic ordering temperature, exchange couplings and magnons", "method": {"name": "r²SCAN+rVV10 fit to collinear orders' energies, with a classical Monte Carlo", "program": "The DFT code and UppASD 6.0.2", "known_error": "On insulators in our tests, it came within a quarter of the measured ordering temperature for 8 of 17, and was mostly too high."}, "notes": ["These values belong to the calculated collinear order, which may well not be the real one, and another order would have others.", "The couplings are from the energies of collinear orders, with the relaxed crystal held. 15 runs were made, in cells of up to 72 atoms. The k-meshes have 36 to 144 points.", "The magnons are from linear spin-wave theory without anisotropy.", "The Curie–Weiss temperature is much rougher than an ordering temperature, and can have the wrong sign where couplings compete.", "A coupling's neighbours are the number of such pairs that an atom of its first site has, on average.", "With the same couplings, quantum spins S would have mean-field and Curie–Weiss temperatures (S + 1)/S times as large as these classical ones.", "For Cr, Mn, Fe and Ni, r²SCAN's couplings are about 1.2 to 2.2 times too strong (judging by Alaei et al., arXiv:2504.15764). Classical spins order too low, which partly hides that in the temperature.", "The remaining notes are on the crystal's structure and ground state.", "r²SCAN+rVV10 can choose the wrong magnetic order, or give one to a crystal that really has none."], "caution": "The crystal's structure or ground state is in some doubt; see the notes after the results.", "values": {"neel_temperature_K": 28, "mean_field_temperature_K": 82, "curie_weiss_temperature_K": 72, "model_keeps_the_order": true, "magnon_bandwidth_meV": 24, "fastest_magnon_speed_km_per_s": 1.2, "slowest_magnon_speed_km_per_s": 0.62, "mean_spins_with_what_they_induce_μB": {"Mn": 4.0}, "chief_couplings": [{"pair": "Mn–Mn", "distance_Å": 3.97, "neighbours": 2, "spins": "parallel", "J_meV": 11.2}, {"pair": "Mn–Mn", "distance_Å": 6.73, "neighbours": 4, "spins": "opposed", "J_meV": 0.11}, {"pair": "Mn–Mn", "distance_Å": 7.93, "neighbours": 2, "spins": "parallel", "J_meV": -1.7}, {"pair": "Mn–Mn", "distance_Å": 8.76, "neighbours": 4, "spins": "opposed", "J_meV": -0.44}, {"pair": "Mn–Mn", "distance_Å": 9.03, "neighbours": 4, "spins": "parallel", "J_meV": 0.2}]}, "structure": {"cell": {"a": 3.966, "b": 17.611, "c": 12.545}, "sites": [["Ba", "4a", 0, 0.1197, 0], ["Ba", "4a", 0, 0.138, 0.3769], ["Mn", "4a", 0, 0.2092, 0.663], ["Ga", "4a", 0, 0.4319, 0.2528], ["S", "4a", 0, 0.0663, 0.6488], ["S", "4a", 0, 0.2913, 0.0445], ["S", "4a", 0, 0.3105, 0.313], ["S", "4a", 0, 0.3389, 0.6836], ["S", "4a", 0, 0.497, 0.8986]], "relaxed_in": "r²SCAN+rVV10", "starting_structure": "a calculated one from the Alexandria database"}, "ground_state": {"method": "r²SCAN+rVV10", "program": "dft", "energy_above_hull_meV_per_atom": 78, "magnetic_order": "antiferromagnetic"}, "notes_on_the_results": {"notes": ["They are fitted to E = −Σ J e·e over pairs of unit vectors, so a positive J favours parallel spins. There are 5 couplings, out to 9.0 Å, which take in those of longer bonds. The fit misses the energies by 0.07 meV per spin, where those energies span 23 meV per spin.", "All of one atom's couplings add up to: Mn +21.1 meV. In such a sum each counts as positive where it favours this order. In the model, parallel spins lie 1.3 meV per spin above this order, with the structure held.", "In the model this order is stable against every small turn, so no spiral, canting or other order lies lower.", "The remaining notes are on the crystal's structure and ground state.", "Calculated moments can open a gap as narrow as this crystal's in one that is really a metal, as r²SCAN's do in TaSe₂, though a real gap may also be wider."]}, "run_times": {"this_property": ["r²SCAN+rVV10 single point, 6 runs (spin-polarised): from 2.8 min (18 atoms, 144 k-points) to 43 min (36 atoms, 72 k-points) on 4 vCPUs (Intel Xeon), summing to 63 min.", "r²SCAN+rVV10 single point, 9 runs (spin-polarised): from 2.3 min (36 atoms, 72 k-points) to 8.4 min (36 atoms, 96 k-points) on 16 vCPUs (Intel Xeon), summing to 34 min.", "UppASD, classical Heisenberg Monte Carlo temperature scan with the model's ground state and spin waves (2 spins and 16 couplings per cell, supercells of some thousands of spins): 20 s on 16 vCPUs (AMD EPYC).", "Together these used 13 vCPU-hours."]}}